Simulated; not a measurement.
{"formula": "NbV5Ir2", "space_group": "P-4m2", "property": "relaxed structure and formation energy", "method": {"name": "r²SCAN", "program": "dft", "known_error": "On alloys and other crystals with few anions or none in our tests, it missed measured formation enthalpies by 0.05 eV per atom and volumes by 1.5% on average. Its competing phases and elements may have used any of our builds. Put on one zero, their energies agreed within 0.13 meV per atom in nine of ten, but about one magnetic run in fifty ended in another state."}, "notes": ["A learned potential took the relaxation's first steps, and DFT finished it. No distortion of lower symmetry was looked for, except any that an order of spins or orbitals brings, so the crystal may be unstable against one.", "The values with spin–orbit coupling rest on a further run, with no atom moved. All the others leave it out.", "The hull is built from a list of measured and predicted phases of these elements, in the same method. Most of those were relaxed by a learned potential and then loosely by DFT, which in a few left the potential's cell as it was.", "In our tests the cohesive energies of 22 transition metals missed by 0.4 eV per atom on average, and a compound carries its elements' errors in proportion.", "The states at the Fermi level are averaged over about 0.1 eV.", "A label such as V1 counts that element's sites, in the structure's order.", "The formation energy is relative to bcc Nb, bcc V and fcc Ir.", "Our list of phases has no other structure of this formula, so none was compared."], "structure": {"cell": {"a": 4.822, "c": 4.849}, "sites": [["Nb", "1a", 0, 0, 0], ["V", "1d", 0, 0, 0.5], ["V", "4k", 0.2521, 0.5, 0.2533], ["Ir", "2g", 0, 0.5, 0.7437]], "relaxed_in": "r²SCAN", "before_relaxation": {"source": "a calculated one from the Open Quantum Materials Database", "space_group": "P-4m2", "cell": {"a": 4.823, "c": 4.871}, "sites": [["Nb", "1a", 0, 0, 0], ["V", "1d", 0, 0, 0.5], ["V", "4k", 0.2524, 0.5, 0.2536], ["Ir", "2g", 0, 0.5, 0.7428]]}}, "values": {"formation_energy_eV_per_atom": -0.51, "energy_above_hull_meV_per_atom": 40, "cohesive_energy_eV_per_atom": 6.02, "band_gap_eV": 0.0, "states_at_fermi_level_per_eV_per_atom": 0.5, "unenhanced_sommerfeld_coefficient_mJ_per_K2_per_mol_of_atoms": 1.18, "density_g_per_cm3": 10.78, "volume_Å3_per_atom": 14.09, "magnetic_order": "none", "formation_energy_with_spin_orbit_eV_per_atom": -0.52, "band_gap_with_spin_orbit_eV": 0.0, "states_at_fermi_level_with_spin_orbit_per_eV_per_atom": 0.51, "dimensions_of_bonding": 3, "is_polar": false, "nearest_neighbours_Å": {"V–V": 2.39, "Nb–V": 2.42, "V–Ir": 2.67}, "neighbours": {"Nb": "10 V (2 at 2.42 and 8 at 2.97 Å) and 4 Ir at 2.71 Å", "V1": "2 Nb at 2.42 Å (180° apart), 4 Ir at 2.68 Å and 8 V at 2.95 Å", "V2": "8 V (2 at 2.39 to 2.43 and 6 at 2.93 to 2.98 Å), 4 Ir (1 at 2.67, 2 at 2.69 and 1 at 2.75 Å) and 2 Nb at 2.97 Å", "Ir": "10 V at 2.67 to 2.75 Å and 2 Nb at 2.71 Å [icosahedron]"}, "lowest_mixture_of_other_formulas": [{"formula": "V3Ir", "space_group": "Pm-3n", "share_of_atoms": 0.833, "formation_energy_eV_per_atom": -0.563, "structure_is_from": "the Materials Project"}, {"formula": "Nb3Ir", "space_group": "Pm-3n", "share_of_atoms": 0.167, "formation_energy_eV_per_atom": -0.487, "structure_is_from": "the Materials Project"}], "energy_above_that_mixture_meV_per_atom": 40}, "notes_on_the_results": {"notes": ["No lower state came from starting with parallel or opposed spins."]}, "run_times": {"relaxation_and_ground_state": ["The learned potential PET-OMat, first guess at the structure, which DFT may not use (8 atoms): 13 s on 4 vCPUs (AMD EPYC).", "r²SCAN single point, 11 runs: from 9 s (8 atoms, 250 k-points, spin-polarised, light settings) to 47 s (16 atoms, 144 k-points, spin-polarised, light settings) on 4 vCPUs (AMD EPYC), summing to 4.3 min.", "r²SCAN single point (16 atoms, 144 k-points, spin-polarised, light settings): 19 s on 16 vCPUs (Intel Xeon).", "r²SCAN relaxation (8 atoms, 320 k-points, 5 steps): 22 s on 4 vCPUs (AMD EPYC).", "r²SCAN single point with band energies (8 atoms, 392 k-points, bands at 193 k-points): 28 s on 4 vCPUs (AMD EPYC).", "r²SCAN single point with density of states (8 atoms, 216 k-points, 1,728-point k-mesh for the density of states): 21 s on 4 vCPUs (AMD EPYC).", "r²SCAN+SOC single point with density of states (8 atoms, 216 k-points, 1,728-point k-mesh for the density of states): 24 s on 16 vCPUs (AMD EPYC).", "Together these used 34 vCPU-minutes."]}}